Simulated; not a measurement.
{"formula": "Hf5Fe6Al", "space_group": "Immm", "property": "optical response and colour of a metal", "method": {"name": "r²SCAN", "program": "dft", "known_error": "In our tests on 21 metals, its reflectance near 633 nm missed the measured one by 4 percentage points in the median, but by 19 to 28 in copper, TiN and AuAl₂, and in an earlier test by 38 in VN."}, "notes": ["The spectrum is that of independent particles, without local fields or spin–orbit coupling. The free electrons' damping isn't calculated, but taken as 0.1 eV. The transitions between bands are smeared by 0.1 eV, and their lifetimes, which would smooth peaks and dips, are left out.", "A reflectance is a flat surface's at normal incidence, and the colour is that of its mirror reflection in daylight. They and ε are means over polarisations. The film is free-standing and has that mean ε, and the sunlight is AM1.5G. The sphere is far smaller than the wavelength, and a value for a range is a mean over photon energy.", "The lowest plasmon is taken as the first energy at which ε₁ rises through zero with an ε₂ under 2, or under 5 if that zero is sharp. The strongest peak of energy loss can lie far higher. Over 8 eV ε₁ often grazes zero, so the plasmon can be many eV wide, and another zero could have counted. Its energy hasn't been tested against measurement.", "The remaining notes are on the crystal's structure and ground state.", "r²SCAN puts the magnetic metals Cr, Fe and Co too low in energy beside many of their compounds, so one that has been made can seem unstable, most of all where that element is among its competing phases."], "values": {"unscreened_plasma_energy_of_free_electrons_eV": 3.34, "least_unscreened_plasma_energy_over_polarisations_eV": 3.06, "polarisation_of_plasmon_and_onset": "along b", "lowest_plasmon_eV": 18.94, "interband_onset_eV": null, "reflectance_percent": {"450 nm": 52, "550 nm": 51, "633 nm": 50, "650 nm": 51}, "permittivity_at_633_nm": {"ε1": 13, "ε2": 22}, "interband_ε2": {"0.5 eV": 12, "0.75 eV": 12, "1 eV": 14, "1.25 eV": 23, "1.5 eV": 24, "2 eV": 22, "3 eV": 21, "5 eV": 14}, "colour_CIELAB": {"L*": 77, "a*": 0, "b*": -1, "C*": 1}, "sunlight_absorbed_by_an_opaque_piece_percent": 49, "daylight_through_a_10_nm_film_percent": 19, "width_of_hyperbolic_range_eV": 0.0, "absorption_of_a_small_sphere_in_water_um2_per_um3": {"400 to 700 nm": 8.9, "700 to 1350 nm": 3.2}, "mean_interband_ε2_from_800_to_2500_nm": 17}, "structure": {"cell": {"a": 4.341, "b": 6.168, "c": 13.073}, "sites": [["Hf", "2a", 0, 0, 0], ["Hf", "4i", 0, 0, 0.3417], ["Hf", "4j", 0.5, 0, 0.169], ["Fe", "4h", 0, 0.2523, 0.5], ["Fe", "8l", 0, 0.2499, 0.1663], ["Al", "2d", 0.5, 0, 0.5]], "relaxed_in": "r²SCAN", "starting_structure": "a guess, made by putting other elements into a known structure and scaling its cell"}, "ground_state": {"method": "r²SCAN", "program": "dft", "energy_above_hull_meV_per_atom": 143, "magnetic_order": "none"}, "notes_on_the_results": {"notes": ["The free electrons' plasma energy is 3.34 eV (3.3 along a, 3.6 along b and 3.1 along c). The plasmon is given for light polarised along b, where the crystal conducts best. That polarisation's ε₁ first rises through zero at 0.64 eV, but with an ε₂ of 11 that is too damped to count as a plasmon. The lowest zero that is sharp, or has little loss, is the plasmon at 18.94 eV.", "Up to 8 eV, the mean ε₂ of the transitions between bands has a local peak of 24 at 1.5 eV. For light polarised along b, the ε₂ of the transitions between bands is already over 1 at 0.3 eV, the lowest energy that is looked at, so no onset is given. A clear window, in which it stays under 1 just above the plasmon, is looked for only where the plasmon lies under 5 eV.", "The absorption of a small sphere of it in water has no strong, clear peak between 0.5 and 5 eV, but rises to 39 μm² per μm³ by 5 eV. The sphere's plasmon needs ε₁ near −3.5 and a small ε₂.", "From 3.88 eV to 4.01 eV, ε₁ is negative for one polarisation and positive for another, and that is the widest of several such stretches. But to count as hyperbolic it has to be larger in size than ε₂ in both, and no such range is 0.05 eV wide. Within that stretch it comes nearest at 3.95 eV, where ε is 0.26 + 15i along a, 0.70 + 14i along b and −0.64 + 15i along c."]}, "run_times": {"this_property": ["r²SCAN single point with independent-particle optics (12 atoms, 360 k-points, 180-point k-mesh for the optics, 224 bands, k·p interpolation between the k-points): 4.3 min on 4 vCPUs (Intel Xeon)."]}}